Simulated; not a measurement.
{"what": "The passage of one Sr atom through graphene with a divacancy rebuilt as three pentagons and three heptagons.", "series": ["Metals through graphene with a divacancy rebuilt as three pentagons and three heptagons (the metal changes)", "Sr through openings in graphene (the opening changes)"], "method": "Plane-wave PAW DFT in our DFT code, with a smooth cutoff about 390 eV, Gaussian smearing of 0.05 eV, a dipole correction and a search for lower electronic states at each minimum and top. Structures, and every value that names no other method, are from r²SCAN+rVV10 on a shifted 2×2 k-mesh, at its own lattice constant. The values of HSE06+rVV10, rev-vdW-DF2, RPBE are single points at those structures, and not their own minima or saddles. HSE06's rVV10 has our DFT code's own fitted damping. RPBE has no dispersion. Each value under energies includes the change that r²SCAN+rVV10 gave on a shifted 4×4 k-mesh. The periodic cell is neutral, with one guest, and the sheet free-standing, with no substrate, metal film or field. Energies are static, with no zero-point or thermal terms, and with collinear spin and no spin–orbit coupling.", "search": "The learned potential PET-MAD-S 1.6 proposed the structures: it dropped the atom on up to ten spots of each face (or of one, where they're alike) and put it at 16 random places in the sheet, all within 2.3 Å of the defect's middle, and relaxed 8 ways through, of which 1 had its minima relaxed in DFT. The minima and tops given here were then relaxed in r²SCAN+rVV10, with every atom free and the cell fixed, the tops by a climbing elastic band. The atom was also dropped into the widest channel in r²SCAN+rVV10 itself. The path is the lowest over all those hops, which may be joined through copies by symmetry. Hops that looked far lower than the highest weren't climbed. No path was tried on which the atom stays behind in place of one of the sheet's, so a lower route may exist.", "lab_check": "The barriers are unchecked, as we found no measured one for a metal's passage through a known opening. Against related measurements, mostly on supported sheets or bulk crystals, r²SCAN+rVV10 missed two of our marks. Taking a top under the free atom's energy plus 0.3 eV as passable, it gave 4 of 5 reported outcomes (3 of them inferred with DFT's help), but not the only one that was blocked, Au at bilayer silica. For K on graphene it gave a binding 46% (0.46 eV) stronger, and a height just over 7% lower, than those on graphite, against marks of 25% and 7%. It met our marks on 6 bond lengths in graphene's holes (1.2% off on average; 4 are EXAFS fits of N-doped carbon powders) and on adatoms' sites and magnetism (5 of 6 right, but not Co's site).", "known_errors": "The search can miss a lower path or minimum. A second one, with other random starts and twice the effort, moved 5 of 58 random cases' barriers by over 0.1 eV: one down by 0.4 eV (53%), and four up by 8 to 14%. Another learned potential led DFT to a barrier over 0.1 eV lower in 2 of 27 (by 4 to 5%), and to such a deeper minimum in 1 of 28 (by 7% of its binding). Cells about twice as large moved 10 barriers by 0.05 eV on average (1.5% of their mean, but 45% of the smallest), and their binding energies by up to 7%, though the cases that depend most on the k-mesh weren't among them. In 4 cases VASP, on the same structures, differed by up to 0.02 eV in the barrier (at most 8%) and up to 0.13 eV in the binding energy (29% of that one).", "definitions": "A minimum counts if the guest has pulled none of the sheet's atoms from its place and lies within 3.1 Å of the defect's axis, or else only where no other was found. A landing is the lowest such one that an atom dropped from that side relaxed into, which can lie within the sheet, or at which the proposed paths stopped at over 0.5 Å from the middle on that side, if the way from there has the same top. A barrier is the path's top over that landing, so it leaves out the energy to get away again afterwards. The binding energy is the free atom's and the empty sheet's, less that of the deepest minimum that counts, which needn't lie on the path. A height is over the sheet's middle plane, as that lies about the atom. The solid metal is fcc Sr.", "empty_sheet": {"cell": "C70", "unstrained_lattice_constant_A": 2.455, "faces_are_alike": true, "widest_straight_channel_radius_to_the_nuclei_A": 1.59, "buckling_A": 0.01, "cell_moment_muB": {"r²SCAN+rVV10": 0.0, "HSE06+rVV10": 0.0, "rev-vdW-DF2": 0.0, "RPBE": 0.0}, "about_the_moments": "On the finer k-mesh r²SCAN+rVV10 gives the cell 0.72 μB, so these moments, and the splitting of any levels, come partly from the coarser one.", "work_function_of_the_upper_face_eV": 4.74, "about": "This is the lowest form that was found from starts near the plain cut. One whose atoms have hopped to other sites could be lower."}, "free_atom_moment_muB": {"r²SCAN+rVV10": 0.0, "HSE06+rVV10": 0.0, "rev-vdW-DF2": 0.0, "RPBE": 0.0}, "energies": {"barrier_from_above_eV": {"r²SCAN+rVV10": 9.84, "HSE06+rVV10": 10.19, "rev-vdW-DF2": 9.47, "RPBE": 9.41}, "binding_energy_eV": {"r²SCAN+rVV10": 3.38, "HSE06+rVV10": 3.35, "rev-vdW-DF2": 2.79, "RPBE": 2.24}, "top_over_the_free_atom_eV": {"r²SCAN+rVV10": 6.46, "HSE06+rVV10": 6.84, "rev-vdW-DF2": 6.68, "RPBE": 7.17}, "deepest_minimum_over_the_solid_metal_eV": {"r²SCAN+rVV10": -1.4}, "top_over_the_solid_metal_eV": {"r²SCAN+rVV10": 8.44}, "deepest_minimum_over_an_adatom_on_the_perfect_sheet_eV": {"r²SCAN+rVV10": -2.12, "HSE06+rVV10": -2.34, "rev-vdW-DF2": -1.86, "RPBE": -1.88}, "top_over_an_adatom_on_the_perfect_sheet_eV": {"r²SCAN+rVV10": 7.72, "HSE06+rVV10": 7.86, "rev-vdW-DF2": 7.61, "RPBE": 7.53}}, "agreement": {"barrier_from_above": "The 4 functionals span 0.78 eV (8% of r²SCAN+rVV10's value), and agree on the sign.", "binding_energy": "The 4 functionals span 1.14 eV (34% of r²SCAN+rVV10's value), and agree on the sign.", "top_over_the_free_atom": "The 4 functionals span 0.71 eV (11% of r²SCAN+rVV10's value), and agree on the sign."}, "rates": {"about": "log₁₀ of the passages a second of an atom at the upper landing, by Arrhenius's law with an assumed, and not calculated, attempt frequency of 10¹³ per second. It leaves out getting away on the far side, and the atom's leaving by easier ways.", "at_100_C": {"r²SCAN+rVV10": -119.9, "HSE06+rVV10": -124.6, "rev-vdW-DF2": -114.9, "RPBE": -114.1, "spread_in_decades": 10.5}, "at_400_C": {"r²SCAN+rVV10": -60.7, "HSE06+rVV10": -63.3, "rev-vdW-DF2": -57.9, "RPBE": -57.5, "spread_in_decades": 5.8}}, "landing_from_above": {"height_A": 2.07, "nearest_neighbours_A": {"C": [2.62, 2.63, 2.66, 2.66, 2.77, 2.77, 2.78]}, "guest_hirshfeld_moment_muB": 0.0, "guest_bader_charge_e": 1.53, "largest_move_of_a_sheet_atom_A": 0.07, "cell_moment_muB": {"r²SCAN+rVV10": 0.0, "HSE06+rVV10": 0.0, "rev-vdW-DF2": 0.0, "RPBE": 0.0}, "work_function_of_the_upper_face_eV": 2.64}, "top_of_the_path": {"height_A": -0.1, "nearest_neighbours_A": {"C": [2.22, 2.38, 2.43, 2.48, 2.58, 2.6, 2.89]}, "guest_hirshfeld_moment_muB": 0.06, "guest_bader_charge_e": 1.45, "sheet_bonds_opened": ["C–C from 1.52 to 3.24 Å", "C–C from 1.49 to 4.33 Å"], "largest_move_of_a_sheet_atom_A": 2.22, "cell_moment_muB": {"r²SCAN+rVV10": 0.0, "HSE06+rVV10": 0.0, "rev-vdW-DF2": 0.0, "RPBE": 0.0}, "work_function_of_the_upper_face_eV": 4.62, "energy_of_bending_the_sheet_alone_eV": 11.06}, "path": {"about": "From above to below, in r²SCAN+rVV10, without the finer mesh. Energies count from the landing from above, and the images' include the smearing's entropy.", "steps": [{"minimum_eV": 0.0, "height_A": 2.07, "nearest_neighbours_A": {"C": [2.62, 2.63, 2.66, 2.66, 2.77, 2.77, 2.78]}}, {"hop": "climbed", "top_eV": 9.86, "images_height_A": [2.07, 2.26, 2.17, 1.8, -0.1, -1.64, -1.91, -2.08, -2.07], "images_eV": [0.0, 0.53, 1.39, 6.77, 9.88, 7.76, 5.37, 0.47, 0.0], "images_cell_moment_muB": [0, 0, 0, 0, 0, 0, 0, 0, 0]}, {"minimum_eV": 0.0, "height_A": -2.07, "nearest_neighbours_A": {"C": [2.62, 2.63, 2.66, 2.66, 2.77, 2.77, 2.78]}}], "crosses_this_far_from_the_axis_A": 0.7}, "structures": {"about": "Cartesian positions in Å, from r²SCAN+rVV10, of the guest and of 24 of the sheet's atoms about its way.", "cell": [[14.728, 0.0, 0.0], [-7.364, 12.755, 0.0], [0.0, 0.0, 14.0]], "empty": ["C -1.27 3.60 0.00", "C -0.17 2.70 0.00", "C 2.36 -2.65 0.00", "C 3.62 -3.43 0.00", "C 2.42 -1.20 0.00", "C 2.42 1.20 0.00", "C 3.75 0.69 0.00", "C 1.12 3.37 0.00", "C 2.36 2.65 0.00", "C 3.75 -0.70 0.00", "C -3.47 0.72 0.00", "C -2.48 -2.90 0.00", "C -1.27 -3.59 0.00", "C -3.48 -0.72 0.00", "C -2.25 -1.50 0.00", "C -2.25 1.50 0.00", "C -2.48 2.90 0.00", "C 1.16 -4.84 0.00", "C -0.17 -2.70 0.00", "C 1.12 -3.37 0.00", "C 0.00 0.00 0.00", "C 1.49 0.00 0.00", "C -0.74 1.29 0.00", "C -0.74 -1.29 0.00"], "landing_from_above": ["Sr 0.90 -1.55 2.03", "C -1.27 3.59 0.01", "C -0.17 2.71 0.00", "C 2.37 -2.66 -0.05", "C 3.62 -3.43 -0.01", "C 2.43 -1.20 -0.07", "C 2.44 1.22 0.00", "C 3.76 0.70 0.00", "C 1.12 3.38 0.00", "C 2.37 2.66 0.01", "C 3.76 -0.69 -0.02", "C -3.48 0.72 0.01", "C -2.49 -2.90 0.00", "C -1.28 -3.60 -0.02", "C -3.49 -0.72 0.01", "C -2.27 -1.50 0.00", "C -2.26 1.50 0.00", "C -2.48 2.90 0.01", "C 1.16 -4.86 -0.01", "C -0.18 -2.70 -0.07", "C 1.12 -3.38 -0.05", "C -0.02 0.03 -0.06", "C 1.49 0.01 -0.04", "C -0.75 1.29 0.00", "C -0.76 -1.28 -0.04"], "top_of_the_path": ["Sr 0.43 -0.56 -0.30", "C -1.29 3.60 -0.05", "C -0.23 2.74 -0.44", "C 2.46 -2.69 0.66", "C 3.70 -3.47 0.49", "C 2.65 -1.23 0.82", "C 2.57 1.18 0.53", "C 3.88 0.66 0.29", "C 1.14 3.31 -0.17", "C 2.38 2.62 0.17", "C 3.91 -0.74 0.45", "C -3.57 0.76 -0.44", "C -2.42 -2.91 -0.61", "C -1.19 -3.60 -0.25", "C -3.63 -0.71 -0.60", "C -2.49 -1.51 -1.00", "C -2.42 1.63 -0.43", "C -2.53 2.95 -0.02", "C 1.22 -4.92 0.38", "C -0.04 -2.86 0.09", "C 1.18 -3.48 0.44", "C -1.14 0.47 -1.85", "C 1.90 0.11 1.21", "C -0.99 1.53 -0.90", "C -1.61 -0.69 -1.72"]}, "run_times": ["relaxation with r²SCAN+rVV10 in our DFT code (2 atoms): 4 s on 8 vCPUs (AMD EPYC).", "starting structures, relaxed by the learned potential PET-MAD-S 1.6 (70 atoms): 69 s on 4 vCPUs (AMD EPYC).", "r²SCAN+rVV10 relaxations in our DFT code, with searches for lower electronic states, 8 runs (70 to 71 atoms): 52 to 242 s each on 16 vCPUs (AMD EPYC).", "a search for resting places and paths, by the learned potential PET-MAD-S 1.6 (71 atoms): 582 s on 8 vCPUs (AMD EPYC).", "r²SCAN+rVV10 climbing elastic band in our DFT code, with a search for lower electronic states at its top (71 atoms): 585 s on 16 vCPUs (AMD EPYC 9755).", "single points in our DFT code, with searches for lower electronic states, by r²SCAN+rVV10, rev-vdW-DF2, RPBE, 4 runs (1 to 71 atoms): 44 to 357 s each on 16 vCPUs (AMD EPYC, Intel Xeon).", "HSE06+rVV10 single point in our DFT code, started from r²SCAN+rVV10's, with searches for lower electronic states, 2 runs (71 atoms): 20 to 26 s each on one H100.", "single points in our DFT code, with searches for lower electronic states, by r²SCAN+rVV10 (70 atoms): 356 s on 16 vCPUs (Intel Xeon).", "HSE06+rVV10 single point in our DFT code, started from r²SCAN+rVV10's, with searches for lower electronic states, 2 runs (1 to 70 atoms): 21 to 22 s each on one H200.", "r²SCAN+rVV10 relaxation of the solid metal in our DFT code (1 atoms): 102 s on 8 vCPUs (AMD EPYC)."]}